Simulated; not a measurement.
{"formula": "YTi2", "space_group": "Cmcm", "property": "relaxed structure and formation energy", "method": {"name": "r²SCAN", "program": "dft", "known_error": "On alloys and other crystals with few anions or none in our tests, it missed measured formation enthalpies by 0.05 eV per atom and volumes by 1.5% on average. Its competing phases and elements may have used any of our builds. Put on one zero, their energies agreed within 0.13 meV per atom in nine of ten, but about one magnetic run in fifty ended in another state."}, "notes": ["A learned potential took the relaxation's first steps, and DFT finished it. No distortion of lower symmetry was looked for, except any that an order of spins or orbitals brings, so the crystal may be unstable against one.", "The hull is built from a list of measured and predicted phases of these elements, in the same method. Most of those were relaxed by a learned potential and then loosely by DFT, which in a few left the potential's cell as it was.", "In our tests the cohesive energies of 22 transition metals missed by 0.4 eV per atom on average, and a compound carries its elements' errors in proportion.", "The states at the Fermi level are averaged over about 0.1 eV.", "The formation energy is relative to hcp Y (ferromagnetic in r²SCAN, unlike the real metal; the moments lower that metal by about 40 meV per Y atom) and ω-Ti (lower in r²SCAN than its usual form).", "Our list of phases has no other structure of this formula, so none was compared.", "r²SCAN can give a metal moments that are too large, or that the real one lacks, and can choose the wrong order."], "values": {"formation_energy_eV_per_atom": 0.144, "energy_above_hull_meV_per_atom": 144, "cohesive_energy_eV_per_atom": 4.35, "band_gap_eV": 0.0, "states_at_fermi_level_per_eV_per_atom": 0.74, "unenhanced_sommerfeld_coefficient_mJ_per_K2_per_mol_of_atoms": 1.74, "density_g_per_cm3": 4.53, "volume_Å3_per_atom": 22.56, "magnetic_order": "antiferromagnetic", "kind_of_order_is_decided_in_this_method": true, "net_moment_μB_per_formula_unit": 0.0, "dimensions_of_bonding": 3, "is_polar": false, "nearest_neighbours_Å": {"Ti–Ti": 2.74, "Y–Ti": 3.21}, "neighbours": {"Y": "10 Ti at 3.21 to 3.50 Å and 4 Y (2 at 3.39 and 2 at 3.71 Å)", "Ti": "6 Ti (2 at 2.74, 2 at 2.83 and 2 at 3.13 Å) and 5 Y at 3.21 to 3.50 Å"}, "lowest_mixture_of_other_formulas": [{"formula": "Ti", "share_of_atoms": 0.667}, {"formula": "Y", "share_of_atoms": 0.333}], "energy_above_that_mixture_meV_per_atom": 144}, "structure": {"cell": {"a": 10.768, "b": 5.184, "c": 4.85}, "sites": [["Y", "4c", 0, 0.2286, 0.25], ["Ti", "8g", 0.1976, 0.6914, 0.25]], "relaxed_in": "r²SCAN", "before_relaxation": {"source": "a calculated one from the Open Quantum Materials Database", "space_group": "Cmcm", "cell": {"a": 10.666, "b": 5.157, "c": 4.775}, "sites": [["Y", "4c", 0, 0.228, 0.25], ["Ti", "8g", 0.198, 0.6736, 0.25]]}}, "run_times": {"relaxation_and_ground_state": ["The learned potential PET-MAD, first guess at the structure, which DFT may not use (6 atoms): 10 s on 4 vCPUs (Intel Xeon).", "r²SCAN single point, 16 runs (6 atoms): from 9 s (320 k-points, light settings) to 35 s (320 k-points, spin-polarised, light settings) on 4 vCPUs (Intel Xeon), summing to 5.5 min.", "r²SCAN single point, 6 runs (spin-polarised): from 12 s (12 atoms, 160 k-points, light settings) to 34 s (6 atoms, 640 k-points) on 16 vCPUs (Intel Xeon), summing to 1.8 min.", "r²SCAN relaxation (6 atoms, 288 k-points, 5 steps): 21 s on 4 vCPUs (Intel Xeon).", "r²SCAN relaxation, 3 runs (6 atoms, 288 k-points, spin-polarised, 6 steps): 13 to 28 s each on 16 vCPUs (Intel Xeon), summing to 64 s.", "r²SCAN single point with band energies (6 atoms, 640 k-points, bands at 464 k-points, spin-polarised): 32 s on 16 vCPUs (AMD EPYC).", "Together these used 77 vCPU-minutes."]}}